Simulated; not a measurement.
{"property": "capture of carriers at a defect's level", "host": "germanium", "formula": "Ge", "space_group": "Fd-3m", "defect": "P on a site of Ge next to Sb on a site of Ge", "symbol": "P_Ge–Sb_Ge", "level": "(+1/0)", "series": ["Capture at the levels of P_Ge–Sb_Ge in germanium", "Capture at the (+1/0) level of P_Ge in germanium, alone and with a neighbouring defect", "Capture at the (+1/0) level of Sb_Ge in germanium, alone and with a neighbouring defect"], "method": "Every value is calculated by DFT, and not measured, in our plane-wave PAW DFT code. Each is under its method's name: the screened hybrid HSE06; DD-r²SCAN, which is r²SCAN with a share of 1/ε∞ = 0.065 of unscreened exact exchange; the middle-range hybrid HISS; or plain r²SCAN, whose gap is too narrow. The cell has 216 sites, on the measured lattice (at 298 K, doi:10.1107/S0021889875010965), with a shifted 2×2×2 k-mesh and smooth cutoffs centred on 360 eV (HSE06 and HISS) and 390 eV (DD-r²SCAN and r²SCAN). The defect's runs and the band edges take large frozen cores for Ge. Each charge's start came from a search of many sites, shapes and spins in r²SCAN and HSE06, on an earlier build. HSE06 relaxed those starts. To find two states that a downhill path joins, one charge's structure is then given the other charge and relaxed. Each method relaxed both states at those spins, and followed each along the line through the minima, with closed shells kept unpolarised. Lower electronic states were searched for at both minima's structures, and not at the other points. The points take a looser SCF tolerance than the default, which moved a test's energy by under 0.2 meV. Where the carrier leaves its orbital on the defect, the difference of the two curves is extended as a straight line. Levels have Kumagai and Oba's correction (Phys. Rev. B 89, 195205), and count from that method's own band edges. Cross-sections follow Alkauskas, Yan and Van de Walle (Phys. Rev. B 90, 075202), on each method's anharmonic curves. All take HSE06's electron–phonon coupling with the bands within 26 meV of the edge, uncorrected for the cell's charge, and a point charge's Sommerfeld factor at HSE06's harmonic mean mass. That analysis is by our own code. There is no spin–orbit coupling, dispersion term, vibrational entropy or narrowing of the gap by vibrations.", "lab_check": {"result": "This kind missed most of the marks that were set before it was compared with measurements. Only its levels passed. The figures are HSE06's, mostly for Si, Ge and GaN, and no gate oxide or silicon nitride was checked.", "levels": "Passed in HSE06 and DD-r²SCAN, and missed in the other two. 55 of 57 were found, and missed by 0.13 eV on average (10% of the gap), and by up to 0.67. DD-r²SCAN's missed by 0.13, HISS's by 0.18 and r²SCAN's by 0.28. Differences within a host missed by 0.14 eV, which is 90% of their mean size, though those over 0.2 eV had the right sign in 93% of pairs. The only three in oxides (Ga₂O₃ and ZnO) were all about 0.4 eV too shallow (34 to 71% of their depth). HSE06's gaps of GaN and AlN are 8% too narrow, and the other hybrids' 5 to 16% too wide. Oxides' gaps may be further off.", "relaxation_energies": "Missed. 20 were too large by 0.17 eV on average (53% of the measured mean), as an offset and not a factor, and the other hybrids' were larger still. In GaN about 0.07 eV of that comes from how the measured ones are defined. Changes within a host were good to 28%, and those over 0.1 eV had the right sign in 96% of pairs. Ten phonon energies were 37% too low, largely as they leave out the ions beyond the cell.", "light": "Missed. All 16 energies were too low, by 0.45 eV on average (17%; DD-r²SCAN's missed by 12% and HISS's by 11%) and by up to 1.3 in ZnO, though changes over 0.2 eV within a host all had the right sign. Ten widths in GaN were within 11% on average, but their order was unreliable.", "cross_sections": "Missed badly. 30 of 44 got a value. The 16 that release under three times their relaxation energy were off by a median factor of 10, and by up to 10⁵. The other 14 were off by a median factor of about 6,000, and by up to 10¹⁰ or more, nearly all too low, as were all 7 at attractive centres.", "barriers": "Missed. The cross-sections' own had a value for only 11, which missed by 0.02 eV on average, or as much as their size. Of the 16 classical barriers on the curves, 8 were under 0.1 eV, and the rest were 0.12 to 2.3 eV. So a high barrier or a small cross-section here doesn't show that the real capture is slow."}, "known_error": "A random sample, of 69 levels of 25 defects, was repeated in HSE06 in a cell about twice as large, at one k-point. In gaps over 2 eV the levels moved by 0.3% of the gap on average, the relaxation energies by 1.5% of their mean and the barriers by 5% of theirs. In narrower gaps those were 1.3%, 7% and 27%, the last mostly in a few cases. Cross-sections typically moved under twofold, but at worst by over 10⁵ (in Ge). By the later, fuller set of those repeats, about one in nine distances between the minima, and one in seven Huang–Rhys factors, moved by 10% or more. Searching 26 crossings in all coordinates changed their barriers by about 20% of their mean, and lowered 5 by over 0.1 eV. In a small cell, VASP's HSE06 repeated 172 sums of the two relaxation energies to 0.3% of their mean in the wider gaps, and to 0.5% in the narrower. In one more it ended in another electronic state, and was 55% higher. A barrier that rests on an extended curve is rough. Searching 61 defects again, with three times the random moves, found a lower state at 7 of their 183 stable charges (4%).", "definitions": "Q is the mass-weighted distance along the straight line from the higher charge's minimum (x = 0) to the lower's (x = 1). A charge's relaxation energy is its energy at the other's structure above its own minimum. Its phonon energy is from the cell's curvature along Q about that minimum, and its Huang–Rhys factor counts the phonons in its relaxation. A barrier on the curves is the least classical energy at which the two states meet, with the carrier at its band's edge. Tunnelling or a crossing off the line can make a real activation energy far lower, and a repulsive centre's field adds to it. Marcus's is (released − λ)²/4λ, for the mean relaxation energy λ, where the two are within twofold. A capture is inverted if it releases more than the final charge's relaxation energy. Light's energies are vertical ones, between the level and that band's edge. They're given where they lie in the gap and both charges keep the carrier on the defect, and don't show that it glows. A width is at half height, for a Gaussian. It takes one vibration along the line for all those in the cell, and so is narrower than they would give wherever soft and stiff ones both take part. A cross-section is for direct capture by many phonons alone, into one final structure, and is the coefficient over √(3kT/m), with the density-of-states mass. It leaves out capture through excited or hydrogen-like states, other vibrations, Auger capture and light, so a real one can be far larger. The carrier is taken to be in its band, though many oxides trap holes by themselves. A host's atom between the sites, with an empty site beside it, has sometimes just swung aside by about 1 Å, with its bonds whole. A small v is a vacancy.", "notes_with_values_in_HSE06_unless_they_name_another_method": ["Some of these results are doubtful; see the notes after them."], "band_gap_eV": {"HSE06": 0.79, "DD-r²SCAN": 0.7, "HISS": 1.06, "r²SCAN": 0.45}, "level_above_valence_band_eV": {"HSE06": 0.31, "DD-r²SCAN": 0.32, "HISS": 0.54}, "distance_between_the_minima_u½Å": {"HSE06": 6.29, "DD-r²SCAN": 5.86, "HISS": 5.68}, "longest_move_of_an_atom_Å": {"HSE06": 0.9, "DD-r²SCAN": 0.85, "HISS": 0.84}, "states": [{"charge": 1, "net_spin_μB": 1, "structure_in_HSE06": "One Sb lies on a 4-fold site of Ge, with 3 Ge at 2.62 Å and 1 P at 2.77 Å. One P lies 0.34 Å from a 4-fold site of Ge, with 3 Ge at 2.36 Å and 1 Sb at 2.77 Å. Those two atoms are 2.77 Å apart.", "relaxation_is_a_rough_one_from_an_extended_curve_in": "HSE06 and DD-r²SCAN", "relaxation_energy_eV": {"HSE06": 0.74, "DD-r²SCAN": 0.7, "HISS": 0.78}, "phonon_energy_meV": {"HSE06": 17, "DD-r²SCAN": 16, "HISS": 19}, "Huang_Rhys_factor": {"HSE06": 45.0, "DD-r²SCAN": 43.0, "HISS": 41.0}}, {"charge": 0, "net_spin_μB": 0, "structure_in_HSE06": "One Sb lies on a 4-fold site of Ge, with 3 Ge at 2.62 Å. One P lies between the sites, with 3 Ge at 2.34 Å. A 4-fold site of Ge is empty, 2.16 Å from the Sb and 1.24 Å from the P. Those two atoms are 3.40 Å apart.", "relaxation_is_a_rough_one_from_an_extended_curve_in": "HSE06, DD-r²SCAN and HISS", "relaxation_energy_eV": {"HSE06": 0.51, "DD-r²SCAN": 0.4, "HISS": 0.48}, "phonon_energy_meV": {"HSE06": 19, "DD-r²SCAN": 18, "HISS": 19}, "Huang_Rhys_factor": {"HSE06": 27.0, "DD-r²SCAN": 22.0, "HISS": 25.0}}], "electron_capture": {"reaction": "P_Ge–Sb_Ge(+1) + e⁻ → P_Ge–Sb_Ge(0)", "centre": "attractive", "energy_released_eV": {"HSE06": 0.48, "DD-r²SCAN": 0.38, "HISS": 0.53}, "barrier_rests_on_an_extended_curve_in": "HSE06, DD-r²SCAN and HISS", "barrier_on_the_curves_eV": {"HSE06": 0.0, "DD-r²SCAN": 0.0, "HISS": 0.01}, "Marcus's_barrier_eV": {"HSE06": 0.01, "DD-r²SCAN": 0.01, "HISS": 0.0}, "no_cross_section": "No usable electron–phonon coupling was obtained."}, "hole_capture": {"reaction": "P_Ge–Sb_Ge(0) + h⁺ → P_Ge–Sb_Ge(+1)", "centre": "neutral", "energy_released_eV": {"HSE06": 0.31, "DD-r²SCAN": 0.32, "HISS": 0.54}, "barrier_on_the_curves_eV": {"HSE06": 0.1, "DD-r²SCAN": 0.08, "HISS": 0.03}, "Marcus's_barrier_eV": {"HSE06": 0.04, "DD-r²SCAN": 0.02, "HISS": 0.0}, "no_cross_section": "No usable electron–phonon coupling was obtained."}, "agreement_between_methods": {"the_level_lies": {"in the gap's lower half": "HSE06 and DD-r²SCAN", "in the gap's upper half": "HISS"}, "the_lower_barrier_on_the_curves_is": {"the electron's": "HSE06 and DD-r²SCAN", "neither, within 0.05 eV or both too high": "HISS"}, "the_electron's_capture_is": {"not inverted": "HSE06 and DD-r²SCAN", "inverted": "HISS"}, "the_hole's_capture_is": {"not inverted": "HSE06, DD-r²SCAN and HISS"}, "range_of_λ_among_the_hybrids_as_percent_of_its_mean": 13}, "atoms_in_HSE06": {"orbital_that_takes_the_carrier": "By Löwdin's projections at x = 0.5 and one k-point, which can make like atoms differ, it has 35% on P1 (mostly p) and 18% on Sb1 (mostly p), and 9% on the half of the atoms that is furthest from the defect.", "bonds_and_near_distances_that_change_most_Å_from_+1_to_0": ["Sb1–P1 2.773 → 3.400", "Ge1–P1 2.365 → 2.343", "Ge3–P1 2.365 → 2.343", "Ge2–P1 2.365 → 2.343", "Ge8–Ge1 2.434 → 2.448", "Ge7–Ge3 2.435 → 2.448"], "columns": "atom | place at x = 0, in Å from the defect's middle | move to x = 1, in Å | moments at x = 0 and 1, in μB", "nearest_atoms": ["Sb1 | -0.80 0.80 -0.80 | 0.16 -0.16 0.16 | 0.21 0.00", "P1 | 0.80 -0.80 0.80 | 0.52 -0.52 0.52 | 0.25 0.00", "Ge1 | -0.75 -2.06 2.06 | -0.03 0.01 -0.01 | 0.02 0.00", "Ge2 | 2.06 0.75 2.06 | -0.01 0.03 -0.01 | 0.02 0.00", "Ge3 | 2.06 -2.06 -0.75 | -0.01 0.01 -0.03 | 0.02 0.00", "Ge4 | 0.66 2.34 -2.34 | -0.07 -0.06 0.06 | 0.04 0.00", "Ge5 | -2.34 2.34 0.66 | 0.06 -0.06 -0.07 | 0.04 0.00", "Ge6 | -2.34 -0.66 -2.34 | 0.06 0.07 0.06 | 0.04 0.00", "Ge7 | 3.47 -3.47 0.64 | 0.00 0.00 -0.05 | 0.01 0.00", "Ge8 | 0.64 -3.47 3.47 | -0.05 0.00 0.00 | 0.01 0.00"]}, "curves_in_HSE06": {"columns": "x | Q in u½Å | the cell's energy in eV above its own minimum, of P_Ge–Sb_Ge(+1) | of P_Ge–Sb_Ge(0). Brackets mark a point that the curve leaves out, as one charge's electrons are changing their state there or before it, and a dash one that wasn't obtained.", "points": ["-1.02 | -6.42 | 2.636 | –", "-0.81 | -5.11 | 1.425 | –", "-0.65 | -4.08 | 0.785 | –", "-0.33 | -2.09 | 0.155 | (0.541)", "0.00 | 0.00 | 0.000 | (0.421)", "0.12 | 0.79 | 0.021 | (0.391)", "0.25 | 1.57 | 0.075 | 0.346", "0.38 | 2.36 | 0.154 | 0.289", "0.50 | 3.15 | 0.246 | 0.222", "0.62 | 3.93 | 0.348 | 0.149", "0.75 | 4.72 | 0.461 | 0.078", "0.88 | 5.51 | 0.587 | 0.023", "1.00 | 6.29 | (0.555) | 0.000", "1.32 | 8.32 | (0.774) | 0.218", "1.52 | 9.57 | (1.174) | 0.620", "1.76 | 11.08 | (1.936) | 1.389", "2.03 | 12.78 | (3.072) | 2.544"]}, "host_crystal": {"primitive_cell_Å": ["0.0000 2.8289 -2.8289", "-2.8285 -2.8288 0.0000", "0.0000 2.8289 2.8289"], "supercell_matrix": [[3, 6, 3], [3, 0, 3], [3, 0, -3]], "nearest_image_Å": 17, "means_over_directions_in_HSE06": {"optical_permittivity": 15.36, "static_permittivity": 15.4}, "masses_of_one_band_and_valley_in_HSE06": {"electron": {"density_of_states": 0.21, "harmonic_mean": 0.12}, "hole": {"density_of_states": 0.39, "harmonic_mean": 0.077}}}, "notes_on_the_results": {"notes_with_values_in_HSE06_unless_they_name_another_method": ["P_Ge–Sb_Ge(+1) is never the lowest charge (a negative U), by at least 0.09 eV: +2 and 0 are equal at 0.40 eV from the valence band's edge.", "In P_Ge–Sb_Ge(0), P has left its site.", "In the search for starts this pair at +1 lay above its separated parts at every Fermi level, so there it isn't bound, and would last only while they can't move.", "When the lowest P_Ge–Sb_Ge(0) was given a hole, a carrier stayed spread over the cell as it relaxed.", "In HSE06, DD-r²SCAN and HISS an atom moves by over 0.6 Å, so one straight vibration describes the change only roughly.", "In r²SCAN a carrier spread over the cell on relaxing, so there are no values."]}, "run_times": ["HSE06 relaxation and search for lower electronic states in our DFT code, 4 runs (216 atoms): 32 to 48 s each on one H100.", "HSE06 in our DFT code: both charges' relaxations, the points of both curves, and the searches for lower electronic states (216 atoms): 477 s on one H100.", "HSE06 relaxation of the perfect supercell, and band edges in the primitive cell, in our DFT code (216 atoms): 15 s on one H100.", "DD-r²SCAN in our DFT code: both charges' relaxations, the points of both curves, and the searches for lower electronic states (216 atoms): 760 s on one H100.", "DD-r²SCAN relaxation of the perfect supercell, and band edges in the primitive cell, in our DFT code (216 atoms): 21 s on one H200.", "HISS in our DFT code: both charges' relaxations, the points of both curves, and the searches for lower electronic states (216 atoms): 739 s on one H100.", "HISS relaxation of the perfect supercell, and band edges in the primitive cell, in our DFT code (216 atoms): 36 s on one H200.", "r²SCAN in our DFT code: both charges' relaxations, the points of both curves, and the searches for lower electronic states (216 atoms): 6,163 s on 32 vCPUs (AMD EPYC 9755).", "r²SCAN relaxation of the perfect supercell, and band edges in the primitive cell, in our DFT code (216 atoms): 46 s on 32 vCPUs (AMD EPYC)."]}